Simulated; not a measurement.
{"formula": "Rb2AgVS4", "space_group": "Fddd", "property": "the band gap as a Kohn–Sham gap plus an explicit derivative discontinuity", "method": {"name": "the GLLB-SC potential, starting from the crystal as relaxed in r²SCAN+rVV10", "program": "GPAW 26.7.0", "run_in": "GLLB-SC", "in_general": "Kuisma and colleagues' potential (2010) models exact exchange, and jumps when an electron is added. It runs self-consistently on the ground state's structure, in any antiferromagnetic order, without spin–orbit coupling. Against measured gaps (Tran and Blaha's list, 2017), at measured cells, ours err by 0.35 eV without bias for 29 common s–p semiconductors. They average 0.8 eV too high for 19 wide-gap insulators, and 0.9 too low for four copper(I) compounds. GPAW gives the levels and the discontinuity, and our own scripts find the band edges. Any check in JDFTx uses pseudopotentials from an atomic solver of our own, since it can't read GPAW's files."}, "values": {"band_gap_in_GLLB-SC_in_eV": 2.29, "excess_of_the_least_direct_gap_over_the_band_gap_in_GLLB-SC_in_eV": 0.13}, "structure": {"origin_choice": 2, "cell": {"a": 5.784, "b": 13.261, "c": 22.892}, "sites": [["Rb", "16g", 0.125, 0.125, 0.4439], ["Ag", "8a", 0.125, 0.125, 0.125], ["V", "8b", 0.125, 0.125, 0.625], ["S", "32h", 0.0796, 0.2773, 0.9309]], "relaxed_in": "r²SCAN+rVV10", "starting_structure": "a measured one from the Crystallography Open Database"}, "notes_on_the_results": {"notes": ["Band gap in GLLB-SC, by GPAW, on the structure that r²SCAN+rVV10 gave: 2.29 eV, indirect, from a point near k = (0.49, 0, 0.03) to Γ. The least direct gap is 2.42 eV, at a point near k = (0.48, 0, 0). Here k is in the reciprocal axes of the conventional cell.", "The Kohn–Sham levels lie 1.70 eV apart, and the derivative discontinuity raises the empty ones by 0.59 eV.", "Band gap in r²SCAN+rVV10 itself, by our DFT code in the ground state: 1.57 eV, indirect, from a point near k = (0.49, 0, 0.01) to Γ."]}, "run_times": {"this_calculation": ["GPAW, GLLB-SC ground state and band-edge search (16 atoms, 20 k-points): 9.8 min on 16 vCPUs (AMD EPYC)."]}}